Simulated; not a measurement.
{"formula": "NbMn2Pt3", "space_group": "P4/mmm", "property": "plasma frequency and Fermi velocity", "method": {"name": "r²SCAN", "program": "The DFT code and BoltzTraP2 26.3.1", "known_error": "In our tests on 28 metals, its plasma frequencies missed the measured ones by 13% in the median and were mostly too high, most of all in the magnets Fe and FeSn, at 1.7 and 2.6 times the measured."}, "notes": ["BoltzTraP2 interpolated the bands from 288 irreducible k-points. The sums over the Fermi surface are at 300 K, without spin–orbit coupling. The plasma frequency is Drude's, unscreened. All electrons are taken to have one mean free path λ, which isn't calculated. Correlations that make electrons heavier are left out.", "These are the figures of the magnetic order that is given, and can change much with that order.", "The remaining notes are on the crystal's structure and ground state.", "r²SCAN can give a metal moments that are too large, or that the real one lacks, and can choose the wrong order.", "r²SCAN's large moments on Mn made several metals' volumes over 5% too large in our tests."], "structure": {"cell": {"a": 2.824, "c": 11.451}, "sites": [["Nb", "1a", 0, 0, 0], ["Mn", "2g", 0, 0, 0.3395], ["Pt", "1d", 0.5, 0.5, 0.5], ["Pt", "2h", 0.5, 0.5, 0.1745]], "relaxed_in": "r²SCAN", "starting_structure": "a calculated one from the Alexandria database"}, "values": {"plasma_frequency_eV": 3.51, "rms_fermi_velocity_1e5_m_per_s": 5.34, "resistivity_times_mean_free_path_1e-16_ohm_m2": 24.2, "lowest_plasma_frequency_eV": 2.44, "highest_plasma_frequency_eV": 3.93, "resistivity_times_mean_free_path_along_best_axis_1e-16_ohm_m2": 20.2, "resistivity_times_mean_free_path_along_worst_axis_1e-16_ohm_m2": 40.3}, "ground_state": {"method": "r²SCAN", "program": "dft", "energy_above_hull_meV_per_atom": 9, "magnetic_order": "antiferromagnetic"}, "notes_on_the_results": {"notes": ["The plasma frequency is 3.93 eV in the ab plane and 2.44 along c, with a root mean square of 3.51. On their own k-mesh, these sums have 0.25 states per eV and atom at the Fermi level.", "The resistivity times λ is 20.2 × 10⁻¹⁶ Ω m² in the ab plane and 40.3 along c, with a harmonic mean of 24.2."]}, "run_times": {"this_property": ["r²SCAN single point with band energies, 5 runs (12 atoms, 486 k-points, spin-polarised): from 15 s (bands at 50 k-points) to 48 s (bands at 320 k-points) on 16 vCPUs (AMD EPYC), summing to 2.8 min.", "BoltzTraP2, band interpolation and Boltzmann transport, 3 runs (12 atoms, 18 bands): from 8 s (50 irreducible k-points) to 9 s (288 irreducible k-points) on 4 vCPUs (AMD EPYC), summing to 26 s.", "Together these used 46 vCPU-minutes."]}}